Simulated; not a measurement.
{"formula": "Zr3MnCo7Ir", "space_group": "R3m", "property": "orbital make-up of the electronic states", "method": {"name": "r²SCAN, with Löwdin's projections of the states", "program": "our DFT code", "known_error": "In our tests on 61 crystals, our DFT code and VASP agreed within 0.05 eV on a centre and 1 point on a share nine times in ten, but another choice of orbitals often changes a share by 10 to 60% of itself, and typically moves a centre by 0.1 eV, or by 0.3 for an early metal's d and 0.7 for a metal's p."}, "notes": ["Our DFT code projects the states on free atoms' orbitals, made orthogonal by Löwdin's method, and our own script averages over energy, so counts and shares are approximate.", "A shell's centre is the mean energy of the middle 80% of its filled states, over all its element's atoms, and its marks are the means around their 10% and 90% points. Its count includes its share of the bonds, so a formally empty shell has one too.", "Energies are from the Fermi level, and states are counted down to −12 eV, or −17 for Zr 4d. A shell may have gaps between its marks, so its centre is a mean and needn't be a level. Weight in a distant band can pull a mark far out, and the centre too.", "Densities of states are of both spins, and are converged to about 5%, except beside narrow peaks and in dips. Those at the Fermi level are averaged over about 0.1 eV, so beside a steep edge they take in its tail.", "The rest of the states lies in shells that aren't named, such as most elements' outer s, or in no orbital, as between the atoms. Most metals' empty p shells aren't projected on, so their neighbours' counts and shares take in part of that weight.", "These states are calculated without spin–orbit coupling, which would split Ir 5d.", "The remaining notes are on the crystal's structure and ground state.", "r²SCAN puts the magnetic metals Cr, Fe and Co too low in energy beside many of their compounds, so one that has been made can seem unstable, most of all where that element is among its competing phases.", "r²SCAN can give a metal moments that are too large, or that the real one lacks, and can choose the wrong order."], "values": {"filled_shells": {"Zr 4d": {"electrons_per_atom": 3.2, "centre_eV": -2.65, "lower_mark_eV": -5.0, "upper_mark_eV": -0.6}, "Mn 3d": {"electrons_per_atom": 5.5, "centre_eV": -2.96, "lower_mark_eV": -4.6, "upper_mark_eV": -1.4}, "Co 3d": {"electrons_per_atom": 7.8, "centre_eV": -2.48, "lower_mark_eV": -4.3, "upper_mark_eV": -0.7}, "Ir 5d": {"electrons_per_atom": 8.0, "centre_eV": -3.51, "lower_mark_eV": -5.2, "upper_mark_eV": -1.2}}, "states_at_the_fermi_level_per_eV_per_atom": 0.81, "mean_states_per_eV_per_atom_in_ranges_from_the_fermi_level": {"−1.5 to 0 eV": 0.95, "−0.3 to 0 eV": 1.03, "0 to 0.3 eV": 0.56, "0 to 1.5 eV": 1.01}, "shares_at_the_fermi_level_percent": {"Co 3d": 60, "Zr 4d": 19, "Ir 5d": 4, "Mn 3d": 2, "the rest": 14}, "states_at_the_fermi_level_per_eV_per_atom_of_its_element": {"Zr 4d": 0.63, "Mn 3d": 0.23, "Co 3d": 0.84, "Ir 5d": 0.38}}, "structure": {"cell": {"a": 4.865, "c": 24.43}, "sites": [["Zr", "3a", 0, 0, 0], ["Zr", "3a", 0, 0, 0.1276], ["Zr", "3a", 0, 0, 0.5098], ["Mn", "3a", 0, 0, 0.6297], ["Co", "3a", 0, 0, 0.8171], ["Co", "9b", 0.1652, 0.8348, 0.8987], ["Co", "9b", 0.1682, 0.8318, 0.4025], ["Ir", "3a", 0, 0, 0.3171]], "relaxed_in": "r²SCAN", "starting_structure": "a calculated one, made by putting other elements into a structure from the Materials Project or the Crystallography Open Database and relaxing it with the learned potential PET-OMat"}, "ground_state": {"method": "r²SCAN", "program": "our DFT code", "energy_above_hull_meV_per_atom": 52, "magnetic_order": "ferromagnetic"}, "notes_on_the_results": {"notes": ["Within 1.5 eV of the Fermi level the density of states, per eV and atom and averaged over about 0.1 eV, is highest (1.62) at the lower end of that range. Within 1.5 eV of the Fermi level it is lowest (0.49) at +0.25 eV."]}, "run_times": {"this_property": ["Our DFT code, r²SCAN single point with density of states (12 atoms, 9×9×9 k-mesh, 16×16×16 k-mesh for the density of states, spin-polarised): 3.8 min on 16 vCPUs (AMD EPYC)."]}}